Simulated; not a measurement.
{"formula": "Zr2CoH5", "space_group": "P4/ncc", "property": "optical response and colour of a metal", "method": {"name": "r²SCAN", "program": "dft", "known_error": "In our tests on 21 metals, its reflectance near 633 nm missed the measured one by 4 percentage points in the median, but by 19 to 28 in copper, TiN and AuAl₂, and in an earlier test by 38 in VN."}, "notes": ["The spectrum is that of independent particles, without local fields or spin–orbit coupling. The free electrons' damping isn't calculated, but taken as 0.1 eV. The transitions between bands are smeared by 0.1 eV, and their lifetimes, which would smooth peaks and dips, are left out.", "A reflectance is a flat surface's at normal incidence, and the colour is that of its mirror reflection in daylight. They and ε are means over polarisations. The film is free-standing and has that mean ε, and the sunlight is AM1.5G. The sphere is far smaller than the wavelength, and a value for a range is a mean over photon energy.", "These are the figures of the magnetic order that is given, and can change much with that order. The plasma energy and colour can be far off if the moments are false.", "The lowest plasmon is taken as the first energy at which ε₁ rises through zero with an ε₂ under 2, or under 5 if that zero is sharp. The strongest peak of energy loss can lie far higher. Over 8 eV ε₁ often grazes zero, so the plasmon can be many eV wide, and another zero could have counted. Its energy hasn't been tested against measurement.", "The remaining notes are on the crystal's structure and ground state.", "r²SCAN can give a metal moments that are too large, or that the real one lacks, and can choose the wrong order."], "values": {"unscreened_plasma_energy_of_free_electrons_eV": 2.84, "least_unscreened_plasma_energy_over_polarisations_eV": 2.67, "polarisation_of_plasmon_and_onset": "along c", "lowest_plasmon_eV": 19.47, "interband_onset_eV": null, "reflectance_percent": {"450 nm": 45, "550 nm": 51, "633 nm": 48, "650 nm": 48}, "permittivity_at_633_nm": {"ε1": 4.5, "ε2": 19}, "interband_ε2": {"0.5 eV": 40, "0.75 eV": 30, "1 eV": 23, "1.25 eV": 21, "1.5 eV": 19, "2 eV": 18, "3 eV": 11, "5 eV": 5.9}, "colour_CIELAB": {"L*": 76, "a*": -4, "b*": 5, "C*": 6}, "sunlight_absorbed_by_an_opaque_piece_percent": 49, "daylight_through_a_10_nm_film_percent": 25, "width_of_hyperbolic_range_eV": 0.0, "absorption_of_a_small_sphere_in_water_um2_per_um3": {"400 to 700 nm": 16, "700 to 1350 nm": 6.2}, "mean_interband_ε2_from_800_to_2500_nm": 26}, "structure": {"origin_choice": 2, "cell": {"a": 6.859, "c": 5.701}, "sites": [["Zr", "8f", 0.0885, 0.9115, 0.25], ["Co", "4c", 0.25, 0.25, 0.014], ["H", "4b", 0.75, 0.25, 0], ["H", "16g", 0.0347, 0.1641, 0.0699]], "relaxed_in": "r²SCAN", "starting_structure": "a measured one, of the deuterated compound, from the Crystallography Open Database"}, "ground_state": {"method": "r²SCAN", "program": "dft", "energy_above_hull_meV_per_atom": 43, "magnetic_order": "ferromagnetic"}, "notes_on_the_results": {"notes": ["The free electrons' plasma energy is 2.84 eV (2.7 across c and 3.2 along c). The plasmon is given for light polarised along c, where the crystal conducts best. That polarisation's ε₁ first rises through zero at 1.46 eV, but with an ε₂ of 14 that is too damped to count as a plasmon. The lowest zero that is sharp, or has little loss, is the plasmon at 19.47 eV.", "For light polarised along c, the ε₂ of the transitions between bands is already over 1 at 0.3 eV, the lowest energy that is looked at, so no onset is given. A clear window, in which it stays under 1 just above the plasmon, is looked for only where the plasmon lies under 5 eV.", "At 633 nm, by axis, ε is 4.2 + 23i across c and 5.0 + 11i along c. Depending on the polarisation, it reflects 53% across c and 38% along c, a contrast of 15 points.", "The absorption of a small sphere of it in water has no strong, clear peak between 0.5 and 5 eV, but rises to 53 μm² per μm³ by 5 eV. The sphere's plasmon needs ε₁ near −3.5 and a small ε₂.", "From 2.98 eV to 4.68 eV, ε₁ is negative for one polarisation and positive for another, and that is the widest of several such stretches. But to count as hyperbolic it has to be larger in size than ε₂ in both, and no such range is 0.05 eV wide. Within that stretch it comes nearest at 4.16 eV, where ε is −1.5 + 7.6i across c and 2.6 + 7.6i along c."]}, "run_times": {"this_property": ["r²SCAN single point with independent-particle optics (32 atoms, 300 k-points, 156 empty bands, spin-polarised): 55 min on 16 vCPUs (AMD EPYC)."]}}